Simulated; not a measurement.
{"formula": "LaAg6Al2", "space_group": "P4/mmm", "property": "electric field gradients and quadrupole couplings", "method": {"name": "r²SCAN", "program": "dft", "known_error": "In our tests on 74 crystals, 83 quadrupole couplings of various elements lay typically 10% from the measured ones, and within 25% four times in five, though small ones can be far off."}, "notes": ["The gradients are for atoms at rest. Vzz is the tensor's principal value of largest size. A coupling is the size of eQVzz/h, for the isotope's tabulated quadrupole moment Q (Stone, IAEA, INDC(NDS)-0833, 2021). A site's number counts its element's sites in the structure's order."], "caution": "Some of these results are doubtful; see the notes after them.", "values": {"sites": {"La": {"Vzz_1e21_V_per_m2": 4.8, "asymmetry": 0.0, "isotope": "139La", "quadrupole_coupling_size_MHz": 23.9, "highest_NQR_line_MHz": 5.12}, "Ag1": {"Vzz_1e21_V_per_m2": 2.93, "asymmetry": 0.0}, "Ag2": {"Vzz_1e21_V_per_m2": null}, "Ag3": {"Vzz_1e21_V_per_m2": 3.85, "asymmetry": 0.49}, "Al": {"Vzz_1e21_V_per_m2": 0.31, "asymmetry": 0.0, "Vzz_axis": "along c (towards a neighbouring Al)", "isotope": "27Al", "quadrupole_coupling_size_MHz": 1.09, "highest_NQR_line_MHz": 0.326}}}, "structure": {"cell": {"a": 4.516, "c": 8.694}, "sites": [["La", "1a", 0, 0, 0], ["Ag", "1b", 0, 0, 0.5], ["Ag", "1d", 0.5, 0.5, 0.5], ["Ag", "4i", 0, 0.5, 0.2998], ["Al", "2h", 0.5, 0.5, 0.1485]], "relaxed_in": "r²SCAN", "starting_structure": "a calculated one from the Alexandria database"}, "ground_state": {"method": "r²SCAN", "program": "dft", "energy_above_hull_meV_per_atom": 39, "magnetic_order": "none"}, "notes_on_the_results": {"notes": ["In 10²¹ V/m², Vzz comes out as +0.14 (asymmetry 0.00) at Ag2. That isn't given as a value, since it changes much with the k-points.", "By Löwdin's projections, Al's p orbital along the axis of Vzz holds 0.87 electrons, and the two across it 0.92 each on average. These counts move charge from anions to cations, so they compare only between sites with like neighbours, and to about 0.03 electron. In our tests an imbalance of under 0.2 electron followed the gradient poorly.", "At La, Ag1 and Ag3, a coarser mesh of k-points may change the gradient by up to a quarter, or by 0.04 × 10²¹ V/m² where it is small."]}, "run_times": {"this_property": ["r²SCAN single point with electric field gradients (9 atoms, 2,250 k-points): 20 s on 16 vCPUs (AMD EPYC).", "r²SCAN single point with electric field gradients (9 atoms, 980 k-points): 24 s on 4 vCPUs (AMD EPYC).", "r²SCAN single point (9 atoms, 486 k-points): 22 s on 4 vCPUs (AMD EPYC).", "Together these used 8.4 vCPU-minutes."]}}